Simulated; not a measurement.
{"formula": "SrTaO2N", "space_group": "Ama2", "property": "relaxed structure and formation energy", "method": {"name": "r²SCAN", "program": "dft", "known_error": "On oxides and halides in our tests, it missed measured formation enthalpies by 0.07 eV per atom and volumes by 1% on average. Its competing phases and elements may have used any of our builds. Put on one zero, their energies agreed within 0.13 meV per atom in nine of ten, but about one magnetic run in fifty ended in another state."}, "notes": ["A learned potential took the relaxation's first steps, and DFT finished it. No distortion of lower symmetry was looked for, except any that an order of spins or orbitals brings, so the crystal may be unstable against one.", "The values with spin–orbit coupling rest on a further run, with no atom moved. All the others leave it out.", "The hull is built from a list of measured and predicted phases of these elements, in the same method. Most of those were relaxed by a learned potential and then loosely by DFT, which in a few left the potential's cell as it was.", "In our tests the cohesive energies of 22 transition metals missed by 0.4 eV per atom on average, and a compound carries its elements' errors in proportion.", "A label such as Sr1 counts that element's sites, in the structure's order.", "The formation energy is relative to fcc Sr (ferromagnetic in r²SCAN, unlike the real metal; the moments lower that metal by about 8 meV per Sr atom), bcc Ta, O₂ molecules and N₂ molecules.", "The relaxed crystal is itself among the listed phases, one from the Materials Project.", "The gap in r²SCAN is typically 20 to 30% too narrow, by our tests.", "With spin–orbit coupling a gap in r²SCAN is usually too narrow, so it needn't be nearer the real one than the gap without."], "values": {"formation_energy_eV_per_atom": -2.676, "energy_above_hull_meV_per_atom": 0, "cohesive_energy_eV_per_atom": 6.72, "band_gap_eV": 1.47, "gap_is_direct": false, "least_direct_gap_eV": 1.55, "density_g_per_cm3": 8.0, "volume_Å3_per_atom": 13.07, "magnetic_order": "none", "formation_energy_with_spin_orbit_eV_per_atom": -2.673, "band_gap_with_spin_orbit_eV": 1.37, "least_direct_gap_with_spin_orbit_eV": 1.44, "dimensions_of_bonding": 3, "is_polar": true, "nearest_neighbours_Å": {"Ta–N": 1.96, "Ta–O": 1.99, "Sr–O": 2.55}, "neighbours": {"Sr1": "8 O (5 at 2.55 to 2.71 and 3 at 3.14 to 3.18 Å) and 4 N (1 at 2.79, 2 at 2.87 and 1 at 2.93 Å) [SrO₈N₄ cuboctahedron]", "Sr2": "8 O at 2.62 to 3.06 Å and 4 N (1 at 2.63, 2 at 2.85 and 1 at 3.08 Å) [SrO₈N₄ cuboctahedron]", "Ta": "2 N at 1.96 and 1.97 Å and 4 O (1 at 1.99, 1 at 2.05 and 2 at 2.11 Å) [TaN₂O₄ octahedron, angles 84 to 95°]", "O1": "2 Ta at 2.11 Å (173° apart) and 4 Sr (2 at 2.71 and 2 at 2.90 Å)", "O2 and O3": "2 Ta at 1.99 to 2.11 Å (159 to 162° apart) and 4 Sr (2 at 2.55 to 2.69 and 2 at 3.03 to 3.18 Å)", "N1 and N2": "2 Ta at 1.96 to 1.97 Å (165 to 180° apart) and 4 Sr at 2.63 to 3.08 Å"}, "shortest_distances_of_other_pairs_Å": {"Sr–Ta": 3.43, "Ta–Ta": 3.89, "Sr–Sr": 3.9}, "lowest_mixture_of_other_formulas": [{"formula": "Sr2TaO3N", "space_group": "Cmcm", "share_of_atoms": 0.467, "formation_energy_eV_per_atom": -2.794, "structure_is_from": "OQMD"}, {"formula": "Sr5Ta4O15", "space_group": "P-3c1", "share_of_atoms": 0.32, "formation_energy_eV_per_atom": -3.329, "structure_is_from": "the Materials Project"}, {"formula": "Ta3N5", "space_group": "Cmcm", "share_of_atoms": 0.213, "formation_energy_eV_per_atom": -1.274, "structure_is_from": "the Materials Project"}], "energy_above_that_mixture_meV_per_atom": -35}, "measured": ["Measured on SrTaO2N (I4/mcm): band gap 2.1 eV.", "Measured on SrTaO2N (tetragonal perovskite, I4/mcm): band gap 2.1 eV (powder, diffuse reflectance).", "Measured on SrTaO2N (perovskite, I4/mcm): optical gap 2.1 eV (powder, 298 K, diffuse reflectance onset).", "Measured on SrTaO2N (I4/mcm): optical gap 2.1 eV (powder, diffuse reflectance onset)."], "structure": {"cell": {"a": 8.034, "b": 8.161, "c": 7.971}, "sites": [["Sr", "4b", 0.25, 0.003, 0], ["Sr", "4b", 0.25, 0.0018, 0.4897], ["Ta", "8c", 0.008, 0.2586, 0.2425], ["O", "4a", 0, 0, 0.2274], ["O", "4b", 0.25, 0.2583, 0.6982], ["O", "8c", 0.0374, 0.2577, 0.9869], ["N", "4a", 0, 0, 0.7431], ["N", "4b", 0.25, 0.2444, 0.2718]], "relaxed_in": "r²SCAN", "before_relaxation": {"source": "a calculated one from the Alexandria database", "space_group": "Ama2", "cell": {"a": 8.109, "b": 8.215, "c": 8.045}, "sites": [["Sr", "4b", 0.25, 0.0035, 0], ["Sr", "4b", 0.25, 0.0039, 0.4929], ["Ta", "8c", 0.0079, 0.2581, 0.2431], ["O", "4a", 0, 0, 0.221], ["O", "4b", 0.25, 0.2574, 0.696], ["O", "8c", 0.0374, 0.2618, 0.9859], ["N", "4a", 0, 0, 0.7452], ["N", "4b", 0.25, 0.2443, 0.2706]]}}, "notes_on_the_results": {"notes": ["Through its 8 O and 4 N, each Sr shares faces with 6 Sr and 8 Ta, and corners with 12 Sr. Through its 4 O and 2 N, Ta shares faces with 8 Sr, and corners with 6 Ta (Ta–N/O–Ta 159 to 180°).", "Another structure of this formula, one from the Materials Project in space group Pmc2_1, lies 1 meV per atom below the crystal, which counts as a tie, and has nearly the same volume.", "No moments survive from a start with parallel spins.", "The band gap is indirect, from the zone-boundary point k = (0, 1, 0) to a point near k = (0.17, 0, 0). The least direct gap lies at Γ. Here k is in the reciprocal axes of the conventional cell."]}, "run_times": {"relaxation_and_ground_state": ["The learned potential PET-MAD, first guess at the structure, which DFT may not use (20 atoms): 17 s on 4 vCPUs (AMD EPYC).", "r²SCAN single point, 3 runs (20 atoms): from 16 s (32 k-points) to 36 s (150 k-points) on 4 vCPUs (Intel Xeon), summing to 81 s.", "r²SCAN relaxation (20 atoms, 32 k-points, 6 steps): 30 s on 4 vCPUs (Intel Xeon).", "r²SCAN single point with band energies (20 atoms, 32 k-points, bands at 55 k-points): 11 s on 16 vCPUs (Intel Xeon).", "r²SCAN single point with band energies (20 atoms, 32 k-points, bands at 15 k-points): 24 s on 4 vCPUs (Intel Xeon).", "r²SCAN+SOC single point with band energies, 2 runs (20 atoms, 32 k-points): 18 s (with a search for the band edges over many further k-points) and 39 s (bands at 14 k-points) on 16 vCPUs (Intel Xeon).", "Together these used 28 vCPU-minutes."]}}